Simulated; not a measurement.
{"formula": "CsBi4Te6", "space_group": "C2/m", "property": "the band gap in LAK, TASK, mTASK or HLE17, semilocal stand-ins for a hybrid", "method": {"name": "a meta-GGA made for gaps, starting from the crystal as relaxed in r²SCAN+rVV10", "program": "VASP 6.6.1", "settings": {"functional": "HLE17"}, "run_in": "HLE17", "in_general": "Each meta-GGA is self-consistent on the ground state's structure and magnetic order, without spin–orbit coupling. Against measured gaps, our mean signed errors for s–p semiconductors and for insulators over 4.5 eV were: TASK +0.1 and −0.5 eV, mTASK +0.4 and +0.5, LAK −0.2 and −2.4, HLE17 −0.3 and −1.7, and r²SCAN −0.6 and −2.5. All were low for oxides with empty d shells, and TASK averaged −0.7 in oxides and fluorides. VASP gives the levels, and our own scripts find the band edges. Any check in GPAW calls Libxc through a wrapper of our own for LAK and HLE17, and makes some of its PAW files afresh.", "caveats": ["HLE17's authors scaled its exchange and correlation empirically, partly to match semiconductors' measured band gaps, and this crystal may have been among those used."]}, "structure": {"cell": {"a": 52.026, "b": 4.397, "c": 14.53, "beta": 101.23}, "sites": [["Cs", "4i", 0.0542, 0, 0.0111], ["Cs", "4i", 0.3129, 0, 0.9845], ["Bi", "4i", 0.0149, 0, 0.2931], ["Bi", "4i", 0.0404, 0, 0.6387], ["Bi", "4i", 0.1359, 0, 0.2515], ["Bi", "4i", 0.1634, 0, 0.5912], ["Bi", "4i", 0.2646, 0, 0.2431], ["Bi", "4i", 0.2873, 0, 0.5894], ["Bi", "4i", 0.3848, 0, 0.223], ["Bi", "4i", 0.4105, 0, 0.5605], ["Te", "4i", 0.0808, 0, 0.2882], ["Te", "4i", 0.1055, 0, 0.6006], ["Te", "4i", 0.1244, 0, 0.9186], ["Te", "4i", 0.2027, 0, 0.2576], ["Te", "4i", 0.2251, 0, 0.575], ["Te", "4i", 0.2393, 0, 0.8976], ["Te", "4i", 0.3242, 0, 0.2592], ["Te", "4i", 0.346, 0, 0.5721], ["Te", "4i", 0.3775, 0, 0.8881], ["Te", "4i", 0.4418, 0, 0.2182], ["Te", "4i", 0.4665, 0, 0.5345], ["Te", "4i", 0.4922, 0, 0.8523]], "relaxed_in": "r²SCAN+rVV10", "starting_structure": "a measured one from the Crystallography Open Database"}, "values": {"band_gap_in_HLE17_in_eV": 0.7, "excess_of_the_least_direct_gap_over_the_band_gap_in_HLE17_in_eV": 0.02}, "notes_on_the_results": {"notes": ["Band gap in HLE17, by VASP, on the structure that r²SCAN+rVV10 gave: 0.70 eV, indirect, from Γ to a point near k = (0.34, 0, −0.17). At their nearest, the two edges' k-points lie 0.08 Å⁻¹ apart. The least direct gap is 0.72 eV, at a point near k = (0.52, 0, −0.04). Here k is in the reciprocal axes of the conventional cell.", "Band gap in r²SCAN+rVV10 itself, by our DFT code in the ground state: 0.54 eV, indirect, from Γ to a point near k = (0.45, 0, −0.16)."]}, "run_times": {"this_calculation": ["VASP, HLE17 ground state and band-edge search (44 atoms, 40 k-points): 2.4 h on 60 vCPUs (Intel Xeon)."]}}